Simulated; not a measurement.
{"series": "Responses to fields and strains: Hf0.5Zr0.5O2 with n Al on cation sites, n Y on cation sites and n anion vacancies, in a cell of 32 formula units, stress-free", "what_changes": "the number n", "about": "These values are gathered from the members' own records, and the series may have further members that aren't given here. A pair of members is compared in the methods that have both. The methods disagree on it if two put it in opposite orders, each by more than any stated margin, and it's otherwise too close to tell if one is within that margin. Signs are counted likewise. A percentage is null where the mean size is within the margin. Agreement between methods doesn't show that they're right.", "quantities": [{"quantity": "the polar phase's mean static permittivity", "methods_and_checks": ["DFT, for one domain at 0 K, from structures that the learned potential PET-MAD proposed. Each functional has its own relaxations. Against measurements, the static permittivity of stress-free cells in r²SCAN+rVV10 had errors of −31 to +145% (8 values) in HfO2 and its alloys and −11 to +27% (6 values) in ZrO2 and its alloys."], "members": [{"member": "n = 0 (Hf16Zr16O64)", "r²SCAN+rVV10": 22.9, "r²SCAN": 23.6, "PBEsol": 24.2, "LDA": 22.7, "HSE06": 22.7}, {"member": "n = 1 (Hf15Zr15AlYO63)", "r²SCAN+rVV10": 23.1, "r²SCAN": 23.9, "PBEsol": 24.4, "LDA": 23.0, "HSE06": 23.0}, {"member": "n = 2 (Hf14Zr14Al2Y2O62)", "r²SCAN+rVV10": 26.2, "r²SCAN": 26.6, "PBEsol": 26.6, "LDA": 27.4, "HSE06": 28.4}], "agreement": {"margin": 0.3, "all methods": {"on_each_member's_sign": {"agree": 3, "disagree": 0}, "on_each_pair's_order": {"agree": 2, "disagree": 0, "too_close_to_tell": 1}}, "r²SCAN against r²SCAN+rVV10": {"on_each_member's_sign": {"agree": 3, "disagree": 0}, "on_each_pair's_order": {"agree": 2, "disagree": 0, "too_close_to_tell": 1}, "mean_difference": 0.633, "mean_absolute_difference_as_percent_of_the_mean_size": 2.6, "mean_absolute_difference_in_changes_between_members_as_percent_of_their_mean_size": 12.1}, "PBEsol against r²SCAN+rVV10": {"on_each_member's_sign": {"agree": 3, "disagree": 0}, "on_each_pair's_order": {"agree": 2, "disagree": 0, "too_close_to_tell": 1}, "mean_difference": 1.0, "mean_absolute_difference_as_percent_of_the_mean_size": 4.2, "mean_absolute_difference_in_changes_between_members_as_percent_of_their_mean_size": 27.3}, "LDA against r²SCAN+rVV10": {"on_each_member's_sign": {"agree": 3, "disagree": 0}, "on_each_pair's_order": {"agree": 2, "disagree": 0, "too_close_to_tell": 1}, "mean_difference": 0.3, "mean_absolute_difference_as_percent_of_the_mean_size": 2.1, "mean_absolute_difference_in_changes_between_members_as_percent_of_their_mean_size": 42.4}, "HSE06 against r²SCAN+rVV10": {"on_each_member's_sign": {"agree": 3, "disagree": 0}, "on_each_pair's_order": {"agree": 2, "disagree": 0, "too_close_to_tell": 1}, "mean_difference": 0.633, "mean_absolute_difference_as_percent_of_the_mean_size": 3.5, "mean_absolute_difference_in_changes_between_members_as_percent_of_their_mean_size": 72.7}}}, {"quantity": "the polar phase's e33, in C/m²", "methods_and_checks": ["DFT, for one domain at 0 K, from structures that the learned potential PET-MAD proposed. Each functional has its own relaxations. Signs are for an axis along the polarisation, as counted from the fluorite structure. This quantity wasn't checked against measurements in HfO2 or ZrO2."], "members": [{"member": "n = 0 (Hf16Zr16O64)", "r²SCAN+rVV10": -1.52, "r²SCAN": -1.37, "PBEsol": -1.44, "LDA": -1.61, "HSE06": -1.35}, {"member": "n = 1 (Hf15Zr15AlYO63)", "r²SCAN+rVV10": -1.48, "r²SCAN": -1.36, "PBEsol": -1.42, "LDA": -1.59, "HSE06": -1.36}, {"member": "n = 2 (Hf14Zr14Al2Y2O62)", "r²SCAN": -1.53, "PBEsol": -1.81, "LDA": -2.27, "HSE06": -1.56}]}, {"quantity": "the polar phase's d33 with its plane clamped, in pm/V", "methods_and_checks": ["DFT, for one domain at 0 K, from structures that the learned potential PET-MAD proposed. Each functional has its own relaxations. Signs are for an axis along the polarisation, as counted from the fluorite structure. This quantity wasn't checked against measurements in HfO2 or ZrO2."], "members": [{"member": "n = 0 (Hf16Zr16O64)", "r²SCAN+rVV10": -3.88, "r²SCAN": -3.48, "PBEsol": -3.82, "LDA": -4.16, "HSE06": -3.32}, {"member": "n = 1 (Hf15Zr15AlYO63)", "r²SCAN+rVV10": -3.86, "r²SCAN": -3.56, "PBEsol": -3.86, "LDA": -4.15, "HSE06": -3.49}, {"member": "n = 2 (Hf14Zr14Al2Y2O62)", "note": "Its own record lists a doubt. The polar phase's softest strain has a modulus of 41 GPa in r²SCAN+rVV10, 47 GPa in r²SCAN, 42 GPa in PBEsol, 15 GPa in LDA and 40 GPa in HSE06, so the constants d that involve it are uncertain.", "r²SCAN": -4.32, "PBEsol": -5.82, "LDA": -8.63, "HSE06": -4.73}]}, {"quantity": "the tetragonal phase's mean static permittivity", "methods_and_checks": ["DFT, for one domain at 0 K, from structures that the learned potential PET-MAD proposed. Each functional has its own relaxations. Against measurements, the static permittivity of stress-free cells in r²SCAN+rVV10 had errors of −31 to +145% (8 values) in HfO2 and its alloys and −11 to +27% (6 values) in ZrO2 and its alloys."], "members": [{"member": "n = 0 (Hf16Zr16O64)", "r²SCAN+rVV10": 60.2, "r²SCAN": 77.3, "PBEsol": 63.4, "LDA": 46.2, "HSE06": 62.9}, {"member": "n = 1 (Hf15Zr15AlYO63)", "note": "In r²SCAN+rVV10, r²SCAN, PBEsol and HSE06 the tetragonal cell has distorted with the cell's own period, and only 61 to 72% of the Hf and Zr that could have eight bonds keep them. That can halve its permittivity. The other methods are in a less distorted form.", "r²SCAN+rVV10": 42.7, "r²SCAN": 54.6, "PBEsol": 40.5, "LDA": 40.3, "HSE06": 42.5}, {"member": "n = 2 (Hf14Zr14Al2Y2O62)", "note": "In every method the tetragonal cell has distorted with the cell's own period, and only 43% of the Hf and Zr that could have eight bonds keep them. That can halve its permittivity.", "r²SCAN+rVV10": 26.8, "r²SCAN": 27.6, "PBEsol": 28.4, "LDA": 26.7, "HSE06": 26.9}], "agreement": {"margin": 0.5, "all methods": {"on_each_member's_sign": {"agree": 3, "disagree": 0}, "on_each_pair's_order": {"agree": 3, "disagree": 0}}, "r²SCAN against r²SCAN+rVV10": {"on_each_member's_sign": {"agree": 3, "disagree": 0}, "on_each_pair's_order": {"agree": 3, "disagree": 0}, "mean_difference": 9.93, "mean_absolute_difference_as_percent_of_the_mean_size": 23.0, "mean_absolute_difference_in_changes_between_members_as_percent_of_their_mean_size": 48.8}, "PBEsol against r²SCAN+rVV10": {"on_each_member's_sign": {"agree": 3, "disagree": 0}, "on_each_pair's_order": {"agree": 3, "disagree": 0}, "mean_difference": 0.867, "mean_absolute_difference_as_percent_of_the_mean_size": 5.4, "mean_absolute_difference_in_changes_between_members_as_percent_of_their_mean_size": 16.2}, "LDA against r²SCAN+rVV10": {"on_each_member's_sign": {"agree": 3, "disagree": 0}, "on_each_pair's_order": {"agree": 3, "disagree": 0}, "mean_difference": -5.5, "mean_absolute_difference_as_percent_of_the_mean_size": 12.7, "mean_absolute_difference_in_changes_between_members_as_percent_of_their_mean_size": 41.6}, "HSE06 against r²SCAN+rVV10": {"on_each_member's_sign": {"agree": 3, "disagree": 0}, "on_each_pair's_order": {"agree": 3, "disagree": 0}, "mean_difference": 0.867, "mean_absolute_difference_as_percent_of_the_mean_size": 2.3, "mean_absolute_difference_in_changes_between_members_as_percent_of_their_mean_size": 8.7}}}, {"quantity": "the monoclinic phase's mean static permittivity", "methods_and_checks": ["DFT, for one domain at 0 K, from structures that the learned potential PET-MAD proposed. Each functional has its own relaxations. Against measurements, the static permittivity of stress-free cells in r²SCAN+rVV10 had errors of −31 to +145% (8 values) in HfO2 and its alloys and −11 to +27% (6 values) in ZrO2 and its alloys."], "members": [{"member": "n = 0 (Hf16Zr16O64)", "r²SCAN+rVV10": 18.5, "r²SCAN": 18.8, "PBEsol": 19.4, "LDA": 18.5, "HSE06": 18.1}, {"member": "n = 1 (Hf15Zr15AlYO63)", "r²SCAN+rVV10": 18.4, "r²SCAN": 18.8, "PBEsol": 19.6, "LDA": 18.5, "HSE06": 18.1}, {"member": "n = 2 (Hf14Zr14Al2Y2O62)", "r²SCAN+rVV10": 18.0, "r²SCAN": 18.3, "PBEsol": 18.8, "LDA": 18.0, "HSE06": 17.7}], "agreement": {"margin": 0.2, "all methods": {"on_each_member's_sign": {"agree": 3, "disagree": 0}, "on_each_pair's_order": {"agree": 2, "disagree": 0, "too_close_to_tell": 1}}, "r²SCAN against r²SCAN+rVV10": {"on_each_member's_sign": {"agree": 3, "disagree": 0}, "on_each_pair's_order": {"agree": 2, "disagree": 0, "too_close_to_tell": 1}, "mean_difference": 0.333, "mean_absolute_difference_as_percent_of_the_mean_size": 1.8, "mean_absolute_difference_in_changes_between_members_as_percent_of_their_mean_size": 20.0}, "PBEsol against r²SCAN+rVV10": {"on_each_member's_sign": {"agree": 3, "disagree": 0}, "on_each_pair's_order": {"agree": 2, "disagree": 0, "too_close_to_tell": 1}, "mean_difference": 0.967, "mean_absolute_difference_as_percent_of_the_mean_size": 5.3, "mean_absolute_difference_in_changes_between_members_as_percent_of_their_mean_size": 80.0}, "LDA against r²SCAN+rVV10": {"on_each_member's_sign": {"agree": 3, "disagree": 0}, "on_each_pair's_order": {"agree": 2, "disagree": 0, "too_close_to_tell": 1}, "mean_difference": 0.0333, "mean_absolute_difference_as_percent_of_the_mean_size": 0.2, "mean_absolute_difference_in_changes_between_members_as_percent_of_their_mean_size": 20.0}, "HSE06 against r²SCAN+rVV10": {"on_each_member's_sign": {"agree": 3, "disagree": 0}, "on_each_pair's_order": {"agree": 2, "disagree": 0, "too_close_to_tell": 1}, "mean_difference": -0.333, "mean_absolute_difference_as_percent_of_the_mean_size": 1.8, "mean_absolute_difference_in_changes_between_members_as_percent_of_their_mean_size": 20.0}}}]}